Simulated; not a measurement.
{"formula": "BaAg2GeSe2S2", "space_group": "C2", "property": "spontaneous polarisation and its reversal", "method": {"name": "r²SCAN+rVV10, with a search for a non-polar structure from which the Berry phase could be followed, at 0 K", "program": "The DFT code, with our own scripts for that search", "known_error": "The error of these figures isn't known, since our tests against measurement counted no such run."}, "notes": ["Of six far references that were found, DFT was given only the two that a learned potential, PET-OMat, chose after relaxing each itself. No value here is the potential's.", "References were sought only in the crystal's primitive cell. An antipolar order that needs a larger cell wasn't tried, and could lie far lower, even below the crystal.", "The search can miss a real ferroelectric, as in our tests it did NaNO₂, which reverses by turning its groups.", "The remaining notes are on the crystal's structure and ground state.", "r²SCAN+rVV10 puts Cu's and Ag's filled d levels too high, so such a compound's gap is typically 0.6 to 1.1 eV too narrow, and can close."], "caution": "Some of these results are doubtful; see the notes after them.", "structure": {"cell": {"a": 10.651, "b": 7.109, "c": 6.9, "beta": 130.51}, "sites": [["Ag", "4c", 0.1905, 0, 0.1749], ["Ba", "2a", 0, 0.4958, 0], ["Ge", "2b", 0, 0.0167, 0.5], ["Se", "4c", 0.1592, 0.8143, 0.4641], ["S", "4c", 0.16, 0.1948, 0.8474]], "relaxed_in": "r²SCAN+rVV10", "starting_structure": "a calculated one from the Open Quantum Materials Database"}, "values": {"spontaneous_polarisation_μC_per_cm2": null, "switching_barrier_upper_bound_meV_per_atom": null, "polar_well_depth_upper_bound_meV_per_atom": null, "ideal_switching_field_upper_bound_MV_per_cm": null}, "ground_state": {"method": "r²SCAN+rVV10", "program": "dft", "energy_above_hull_meV_per_atom": 4, "magnetic_order": "none"}, "notes_on_the_results": {"notes": ["This run failed a check, so its figures are only in these notes, as calculated, and aren't given as values. The non-polar structure that was found is so distant that, without a firm path to it, it says little of the polar well.", "No polarisation or barrier is given. The reference is a non-polar structure halfway to the reversed crystal, but it has no gap, or one under 0.15 eV, in r²SCAN+rVV10 (whose gaps are usually too narrow). Each atom is taken straight to a nearby place of its kind in the reversed copy, so routes on which a group turns far, and most on which layers slide, aren't tried.", "Relaxed with its symmetry held, the reference has space group C2/m, and came out 413 meV per atom above the crystal.", "With its own axes and origin, it has a = 10.154 Å, b = 7.093 Å, c = 7.108 Å and beta = 130.2°, with Ag at 4i (0.2519, 0, 0.7635), Ba at 2a (0, 0, 0), Ge at 2d (0, 0.5, 0.5), Se at 4f (0.25, 0.25, 0.5) and S at 4e (0.25, 0.25, 0).", "Another reference, in space group F222, lies 420 meV per atom above the crystal. It gives no polarisation, since it has no gap, or one under 0.15 eV, in r²SCAN+rVV10 (whose gaps are usually too narrow).", "The reference lies so high that it says little of how firmly the crystal is polar, and no depth is given for the polar well.", "The search found only far references, which take a large shear, or a shift of over 1.2 Å for some atom or 0.56 Å as a root mean square. A real crystal may well not switch by so long a route."]}, "run_times": {"this_property": ["The learned potential PET-OMat, screening of polarisation-switching paths (8 atoms, 6 paths): 22 s on 4 vCPUs (AMD EPYC).", "r²SCAN+rVV10 relaxation, 5 runs (8 atoms): from 7 s (192 k-points, 2 steps) to 27 s (6×6×6 k-mesh, 6 steps) on 16 vCPUs, summing to 93 s.", "r²SCAN+rVV10 single point (8 atoms, 432 k-points): 12 s on 16 vCPUs (Intel Xeon).", "Together these used 29 vCPU-minutes."]}}